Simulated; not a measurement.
{"formula": "K2LiInAs2", "space_group": "Cmce", "property": "point defect", "of": {"defect": "K vacancy", "site": ["K", "8e", 0.25, 0.1766, 0.25]}, "method": {"name": "r²SCAN+rVV10 supercell at one k-point, searched from several starting structures in PBEsol, corrected for its size, and set against HSE06's band edges", "program": "VASP 6.6.1, with our DFT code for the band edges and the permittivity, and pydefect 0.10.1 for the correction"}, "notes": ["The remaining notes are on the crystal's structure and ground state.", "The gap in r²SCAN+rVV10 is typically 20 to 30% too narrow, by our tests."], "caution": "Some of these results are doubtful; see the notes after them.", "structure": {"cell": {"a": 12.818, "b": 15.461, "c": 6.367}, "sites": [["K", "8e", 0.25, 0.1766, 0.25], ["K", "8f", 0, 0.1741, 0.7263], ["Li", "8d", 0.3805, 0, 0], ["In", "8d", 0.1319, 0, 0], ["As", "8e", 0.25, 0.3987, 0.25], ["As", "8f", 0, 0.0984, 0.2312]], "relaxed_in": "r²SCAN+rVV10", "starting_structure": "a measured one from the Crystallography Open Database"}, "values": {"host_band_gap_eV": 1.42, "stable_charges": [0, -1], "transition_levels": [{"charges": "0/-1", "above_valence_band_eV": 0.07, "below_conduction_band_eV": 1.35, "kind": "shallow acceptor"}], "formation_energy_with_fermi_level_at_valence_band_top_eV": {"0": 0.92, "-1": 0.98}, "formation_energy_with_fermi_level_in_mid_gap_eV": 0.27, "growth_for_these_energies": {"favours_the_defect": "most", "chemical_potentials_from_elements_at_0_K_eV": {"K": -1.24}, "in_equilibrium_with": ["solid Li₃As from the Materials Project", "solid InAs from the Materials Project", "solid K₃As₇ from the Materials Project"]}, "opposite_growth": {"chemical_potentials_from_elements_at_0_K_eV": {"K": -0.08}, "in_equilibrium_with": ["solid K₃As from the Materials Project", "solid K₈In₁₁ from the Materials Project", "solid KLi₂As from the Materials Project"], "adds_to_formation_energy_eV": 1.15}}, "ground_state": {"method": "r²SCAN+rVV10", "program": "our DFT code", "energy_above_hull_meV_per_atom": 0, "magnetic_order": "none"}, "notes_on_the_results": {"notes": ["Charges from +1 to −1 were calculated, in a supercell of 48 atoms whose images lie 11.9 Å apart. There, at one mean-value k-point, away from Γ, VASP relaxed six defect structures with PBEsol, and then, with r²SCAN+rVV10, the best at each charge that the defect held. A relaxation stops, often at its first step in the second functional, once it is predicted to gain under 4 meV more in the first or 8 meV in the second, and that gain is counted. One that runs out of steps may have up to 50 meV left. The size correction (after Kumagai and Oba) uses a static permittivity of 9.0 to 14.0 by axis. Of two sites it is on the one that is lowest at a charge of −1, by 0.12 eV in PBEsol. Its other charges were started only there, and on another site its levels may differ.", "Aligned by the mean electrostatic potential, HSE06's valence-band top lies 0.18 eV below r²SCAN+rVV10's, and its conduction-band bottom 0.08 eV above r²SCAN+rVV10's, whose gap is 1.15 eV with the supercell's settings. Unless it is said below, a deep level stays put while those edges move, so its depth changes by that edge's shift.", "The level (0/−1) is shallow: no deeper state of its hole was found by a search that began in PBEsol, and a hydrogen-like model with a calculated band mass of 0.65 free-electron masses binds it by roughly 0.066 eV.", "At a charge of −1, its 5 nearest As (at first 3.39 to 3.43 Å away) move about 0.05 Å outwards, its 2 nearest In (at first 3.50 Å away) move about 0.1 Å inwards, its 2 nearest Li (at first 3.58 Å away) move about 0.05 Å inwards, and its 4 nearest K (at first 3.91 to 3.95 Å away) move about 0.15 Å inwards.", "With the Fermi level less than 0.43 eV below the conduction-band bottom its energy is below zero, so it would form until it had pushed the Fermi level back."], "on_the_method": {"known_error": "This sort of defect wasn't checked systematically, but donors' levels deeper than 0.1 eV were 0.4 eV from measured ones on average, and anion vacancies' 0.6 eV; formation energies were 0.5 eV off for Schottky and Frenkel pairs, nearly all in halides, and a like calculation of neutral oxygen vacancies was 0.8 eV off."}}, "run_times": {"this_property": ["Our DFT code, r²SCAN single point (24 atoms, 16 k-points): 22 s on 4 vCPUs (AMD EPYC).", "Our DFT code, r²SCAN single point (24 atoms, 72 k-points): 12 s on 16 vCPUs (AMD EPYC).", "Our DFT code, r²SCAN single point with band energies (24 atoms, 16 k-points, bands at 31 k-points): 12 s on 16 vCPUs (AMD EPYC).", "Our DFT code, r²SCAN single point with band energies, 3 runs (24 atoms, 16 k-points): from 27 s (bands at 9 k-points) to 31 s (bands at 5 k-points) on 4 vCPUs (AMD EPYC), summing to 86 s.", "Our DFT code, HSE06 single point with band energies (24 atoms, 45 k-points, bands at 1 k-point): 5.1 min on 32 vCPUs (AMD EPYC).", "Our DFT code, r²SCAN single point with band energies (24 atoms, 45 k-points, bands at 4 k-points): 12 s on 16 vCPUs (AMD EPYC).", "Our DFT code, r²SCAN DFPT Γ-point phonons, permittivity and Born charges with their ground state (24 atoms, 45 k-points, further k-points of its own for the field's response): 2.9 min on 16 vCPUs (AMD EPYC).", "pydefect, finite-size charge corrections, 5 runs: 2 to 3 s each on 4 vCPUs (Intel Xeon), summing to 11 s.", "Its runs, timed or not, include those on the perfect crystal, and any on an element, but not those behind its hull of competing phases."]}}